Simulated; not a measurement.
{"formula": "Mg3Pt2Al", "space_group": "Fd-3m", "property": "electric field gradients and quadrupole couplings", "method": {"name": "r²SCAN", "program": "dft", "known_error": "These runs use's own PAW data, which differ from the ground state's."}, "notes": ["The gradients are for atoms at rest. Vzz is the tensor's principal value of largest size. A coupling is the size of eQVzz/h, for the isotope's tabulated quadrupole moment Q (Stone, IAEA, INDC(NDS)-0833, 2021).", "Spin–orbit coupling is left out, which can move the gradients at and beside Pt. In our tests it moved some heavy elements' by next to nothing, and Bi's in Bi₂Se₃ by over half.", "We haven't compared a gradient at Pt with measurement, so the known error doesn't cover it."], "caution": "Some of these results are doubtful; see the notes after them.", "values": {"sites": {"Mg": {"Vzz_1e21_V_per_m2": -2.64, "asymmetry": 0.39, "isotope": "25Mg", "quadrupole_coupling_size_MHz": 12.7, "highest_NQR_line_MHz": 3.7}, "Pt": {"Vzz_1e21_V_per_m2": -11.6, "asymmetry": 0.0, "Vzz_axis": "along ⟨111⟩"}, "Al": {"Vzz_1e21_V_per_m2": -2.09, "asymmetry": 0.0, "isotope": "27Al", "quadrupole_coupling_size_MHz": 7.41, "highest_NQR_line_MHz": 2.22}}}, "structure": {"origin_choice": 2, "cell": {"a": 11.81}, "sites": [["Mg", "48f", 0.4271, 0.125, 0.125], ["Pt", "32e", 0.2154, 0.2154, 0.2154], ["Al", "16c", 0, 0, 0]], "relaxed_in": "r²SCAN", "starting_structure": "a measured one from the Crystallography Open Database"}, "ground_state": {"method": "r²SCAN", "program": "dft", "energy_above_hull_meV_per_atom": 0, "magnetic_order": "none"}, "notes_on_the_results": {"notes": ["Among the atoms of Pt, Vzz lies along 4 different directions.", "By Löwdin's projections in the DFT code, Pt's d orbitals hold 9.30 electrons, and dxy + dx²−y² − (dxz + dyz)/2 − dz² is −0.03, with z along the axis of Vzz. These counts move charge from anions to cations, so they compare only between sites with like neighbours, and to about 0.03 electron. A positive imbalance makes Vzz more positive, but uneven p orbitals, which aren't counted, often outweigh it.", "The gradient at Pt is what is left of large parts that cancel.", "At Mg and Al, a coarser mesh of k-points may change the gradient by up to a quarter, or by 0.04 × 10²¹ V/m² where it is small."]}, "run_times": {"this_property": ["r²SCAN single point with electric field gradients (24 atoms, 8×8×8 k-mesh): 2.0 min on 4 vCPUs (Intel Xeon).", "r²SCAN single point with electric field gradients on a coarser k-mesh as a check (24 atoms, 6×6×6 k-mesh): 30 s on 4 vCPUs (Intel Xeon).", "r²SCAN single point (24 atoms, 6×6×6 k-mesh): 38 s on 4 vCPUs (AMD EPYC).", "Together these used 13 vCPU-minutes."]}}